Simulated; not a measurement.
{"formula": "Cs3Sb2Cl9", "space_group": "P-3m1", "property": "Mössbauer parameters", "of": {"nucleus": "121Sb"}, "method": {"name": "r²SCAN+rVV10", "program": "dft", "known_error": "In our tests its isomer shifts missed 16 measured ones by 0.5 mm/s on average, and its quadrupole couplings missed 83 measured ones of various elements, three of them Sb's, by 10% in the median."}, "notes": ["The parameters are for atoms at rest. Velocities are for the γ ray of 37.13 keV. The coupling is eQVzz, for the ground level's tabulated quadrupole moment Q of −543 mb (Stone, IAEA, INDC(NDS)-0833, 2021).", "The isomer shift is against InSb, from the density at the nucleus by a straight line that is fitted to the measured shifts of 16 sites. In our tests that line put InSb itself at +0.47 mm/s, and not at zero. How well it ranks similar crystals hasn't been tested.", "Spin–orbit coupling is left out, which can move the gradients at and beside Sb. In our tests it moved some heavy elements' by next to nothing, and Bi's in Bi₂Se₃ by over half.", "The remaining notes are on the crystal's structure and ground state.", "The gap of a halide in r²SCAN+rVV10 is typically 25 to 35% too narrow, by our tests.", "With spin–orbit coupling a gap in r²SCAN+rVV10 is usually too narrow, so it needn't be nearer the real one than the gap without."], "structure": {"cell": {"a": 7.497, "c": 9.232}, "sites": [["Cs", "1a", 0, 0, 0], ["Cs", "2d", "1/3", "2/3", 0.3311], ["Sb", "2d", "1/3", "2/3", 0.8094], ["Cl", "3e", 0.5, 0, 0], ["Cl", "6i", 0.1714, 0.8286, 0.6611]], "relaxed_in": "r²SCAN+rVV10", "starting_structure": "a measured one from the Crystallography Open Database"}, "values": {"sites": {"Sb": {"isomer_shift_mm_per_s": -9.48, "quadrupole_coupling_mm_per_s": 2.38, "Vzz_1e21_V_per_m2": -5.43, "asymmetry": 0, "Vzz_axis": "along c"}}}, "ground_state": {"method": "r²SCAN+rVV10", "program": "dft", "energy_above_hull_meV_per_atom": 0, "magnetic_order": "none"}, "notes_on_the_results": {"notes": ["By Löwdin's projections, Sb's valence shell holds 1.91 s and 1.99 p electrons, of which the p orbital along the axis of Vzz holds 0.69 electrons, and the two across it 0.65 each on average. These counts move charge from anions to cations, so they compare only between sites with like neighbours, and to about 0.03 electron. In our tests an imbalance of under 0.2 electron followed the gradient poorly. In a few test crystals an s electron was worth about −19 mm/s of shift, and a p electron +1.", "The remaining notes are on the crystal's structure and ground state.", "The crystal's relaxation began in space group P321 with 14 atoms in the primitive cell, and ended within 0.03 Å of the higher symmetry of space group P-3m1."]}, "run_times": {"this_property": ["r²SCAN+rVV10 single point with electric field gradients (14 atoms, 100 k-points): 27 s on 4 vCPUs (AMD EPYC).", "r²SCAN+rVV10 single point (14 atoms, 100 k-points): 33 s on 4 vCPUs (AMD EPYC).", "Together these used 4.0 vCPU-minutes."]}}